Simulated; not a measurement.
{"reaction": "[Zr(NH2)4]2 → 2 Zr(NH2)4", "what": "Splitting the dimer of tetraamidozirconium, in the gas", "ligands": {"NH2": "amido"}, "about": "Each species is calculated as one uncharged molecule in vacuum, in its lowest form found, whatever its form in a real solid, liquid or vapour. Molecules are chosen to fill series, and some have never been made.", "series": ["Splitting the dimer of M(NH2)4, in the gas", "Splitting the dimer of ZrZ4, in the gas"], "method": {"program": "The DFT code, in Gaussian basis sets, with all electrons and scalar relativity (X2C).", "structures": "Shapes, conformers and spins were searched with the learned potential OrbMol-v2. The lowest few of each spin were then relaxed in PBE0-D3(BJ), which also gave the harmonic vibrations. That used x2c-TZVPPall on C and H, and the energies' basis on other atoms.", "energies": "Single points on those structures, each with a search for lower electronic states, in x2c-TZVPPall (quadruple zeta from K on) with added diffuse functions, and with no counterpoise correction. Open shells are unrestricted, and so is a singlet where that lowers it. Each species has the spin that is lowest in ωB97M-V, which is the main method. ωB97M(2) is a double hybrid.", "CCSD(T)": "On restricted Hartree–Fock orbitals, in x2c-TZVPPall, plus MP2's change on going to x2c-QZVPPall with added diffuse functions. Hf to Hg instead have cc-pwCVTZ-PP and cc-pwCVQZ-PP, with core potentials. The valence is correlated, with any shells just under it, and the rest is frozen. It isn't extrapolated to a complete basis.", "thermal_terms": "An ideal gas at 1 bar, of rigid rotors with PBE0-D3(BJ)'s unscaled harmonic vibrations. The entropy of modes under about 100 cm⁻¹ is damped by Grimme's formula. Only one conformer counts, so entropies and free energies of floppy molecules are rough. All the methods share these terms, and the spin–orbit shift.", "charges_and_bond_orders": "Intrinsic charges and spin populations come from the DFT code's own form of intrinsic atomic orbitals, and bond orders are Wiberg–Mayer indices in similar orbitals.", "spin_orbit_coupling": "Its shift is that of self-consistent two-component PBE0, in a triple-zeta basis with spin–orbit core potentials on heavy atoms. A light degenerate radical has its first-order lowering instead, and a free F, Cl or Br atom has its hydride's shift plus that lowering (an atom's from the DFT code's built-in PBE atom)."}, "check_against_measurements": "This reaction counts as unchecked, as the check had too few cases like it. On 20 measured enthalpies of splitting dimers (halides of Li, Na, K, Al, Ga, In, Sn and Fe, and Al2Me6), ωB97M-V is off by a mean of 5 kJ/mol (3.1%), and passes the marks that were set beforehand.", "check_of_the_search": "Of 139 random reactions that were searched again, with 2.5 times the effort and other random starts, 0 of 263 species and 2 of 32 saddles came out over 4 kJ/mol lower. The largest fall in a barrier was 41 kJ/mol (13%). The reaction enthalpies moved by a mean of 0.1 kJ/mol (0.04%). That leaves out 1 whose repeat hadn't ended.", "products_less_reactants": {"enthalpy_at_298_K_kJ_per_mol": {"ωB97M-V": 159.7, "PBE0-D3(BJ)": 146.9, "r²SCAN-D4": 147.5, "ωB97M(2)": 167.3, "CCSD(T)": 174.7}, "agreement": "The 5 values agree on its sign. They span 28 kJ/mol, or 17% of ωB97M-V's.", "its_parts_kJ_per_mol": {"ωB97M-V electronic energy": 171.9, "spin–orbit shift": -0.1, "PBE0-D3(BJ) zero-point energy": -17.9, "heating to 298 K": 5.8}, "PBE0-D3(BJ)_entropy_at_298_K_J_per_mol_K": 218, "ωB97M-V_Gibbs_energy_at_1_bar_kJ_per_mol": {"298 K": 95, "500 K": 49, "700 K": 4}, "D3(BJ)_dispersion's_part_of_PBE0's_value_kJ_per_mol": 29.2}, "ceilings_on_the_rate": {"method": "A rough ceiling, as no path was searched: the equilibrium constant, times the rate at which the two products would rejoin if every collision of hard spheres 5 Å across did so, and at most kT/h. A barrier to rejoining, a change of spin or the need to line up makes the real rate lower, perhaps by powers of ten. It's the forward rate alone, in the high-pressure limit, so a small molecule at a reactor's pressure can be far slower, and a surface far faster. The rates aren't checked against measurements, and an error of 10 kJ/mol changes one 8-fold at 300 °C. The methods share their entropies, whose error can be tenfold too, and isn't in the spread.", "200 °C": {"log10_of_the_rate_per_s": {"ωB97M-V": 3.2, "PBE0-D3(BJ)": 4.6, "r²SCAN-D4": 4.6, "ωB97M(2)": 2.4, "CCSD(T)": 1.6}, "spread_across_methods_in_powers_of_ten": 3.1, "in_ωB97M-V": {"set_by": "the products' parting", "ΔH_kJ_per_mol": 159, "log10_of_the_prefactor_of_exp(−ΔH/RT)_per_s": 20.8}}, "300 °C": {"log10_of_the_rate_per_s": {"ωB97M-V": 6.3, "PBE0-D3(BJ)": 7.5, "r²SCAN-D4": 7.4, "ωB97M(2)": 5.6, "CCSD(T)": 5.0}, "spread_across_methods_in_powers_of_ten": 2.5, "in_ωB97M-V": {"set_by": "the products' parting", "ΔH_kJ_per_mol": 159, "log10_of_the_prefactor_of_exp(−ΔH/RT)_per_s": 20.8}}, "400 °C": {"log10_of_the_rate_per_s": {"ωB97M-V": 8.5, "PBE0-D3(BJ)": 9.5, "r²SCAN-D4": 9.4, "ωB97M(2)": 7.9, "CCSD(T)": 7.3}, "spread_across_methods_in_powers_of_ten": 2.2, "in_ωB97M-V": {"set_by": "the products' parting", "ΔH_kJ_per_mol": 158, "log10_of_the_prefactor_of_exp(−ΔH/RT)_per_s": 20.7}}}, "species": [{"species": "[Zr(NH2)4]2", "name": "tetraamidozirconium dimer", "formula": "H16N8Zr2", "spin": "singlet", "starts_relaxed": {"by the learned potential": 88, "by DFT, until clearly higher": 6}, "in_PBE0-D3(BJ)": {"bonds_to_the_centre": [{"ligand": "NH2", "count": 1, "binds": "bridging", "distances_Å": {"Zr–N": [2.128, 2.498]}, "sum_of_those_bonds'_orders": 1.06, "ligand's_intrinsic_charge_e": -0.33}, {"ligand": "NH2", "count": 4, "distances_Å": {"Zr–N": 2.069}, "bond_order": 0.97, "relaxed_force_constant_N_per_m": 266, "ligand's_intrinsic_charge_e": -0.39}, {"ligand": "NH2", "count": 1, "binds": "bridging", "distances_Å": {"Zr–N": [2.305, 2.322]}, "sum_of_those_bonds'_orders": 0.9, "ligand's_intrinsic_charge_e": -0.41}, {"ligand": "NH2", "count": 1, "binds": "bridging", "distances_Å": {"Zr–N": [2.154, 2.441]}, "sum_of_those_bonds'_orders": 1.03, "ligand's_intrinsic_charge_e": -0.34}, {"ligand": "NH2", "count": 1, "distances_Å": {"Zr–N": 2.054}, "bond_order": 0.99, "relaxed_force_constant_N_per_m": 278, "ligand's_intrinsic_charge_e": -0.39}], "angles_degrees": {"N–Zr–N": [73, 74, 89, 93, 97, 100, 104, 127, 130, 167]}, "distance_between_the_centres_Å": 3.244, "bond_order_between_the_centres": 0.04, "centre's_charge_e": {"intrinsic": 1.55, "Bader": 2.54}, "dipole_moment_D": 2.0, "highest_filled_level_eV": -6.39, "orbital_gap_eV": 5.77, "zero_point_energy_kJ_per_mol": 529.0, "entropy_at_298_K_J_per_mol_K": 594, "strongest_harmonic_infrared_bands_[cm⁻¹,km/mol]": [[502, 267], [586, 185], [638, 286], [662, 481], [1531, 181]], "atoms_Å": "Zr 0.000 0.000 0.000; N 0.174 -1.751 -1.198; H -0.606 -2.210 -1.654; H 0.829 -2.471 -0.924; N 1.359 -0.458 1.491; H 2.358 -0.603 1.424; H 1.113 -0.584 2.466; N -1.108 0.447 -1.972; H -1.943 -0.090 -2.175; H -1.333 1.410 -2.196; N 1.358 1.119 -1.242; H 1.122 2.041 -1.589; H 2.340 1.135 -0.996; Zr 0.757 -0.293 -3.141; N -0.518 -1.240 -4.463; H -1.479 -1.013 -4.679; H -0.242 -2.022 -5.041; N 1.364 1.340 -4.255; H 1.984 2.096 -4.002; H 1.106 1.457 -5.226; N 2.442 -1.494 -3.137; H 3.242 -1.280 -3.717; H 2.652 -2.327 -2.607; N -1.657 0.634 1.034; H -2.535 0.924 0.629; H -1.716 0.739 2.039"}}, {"species": "Zr(NH2)4", "name": "tetraamidozirconium", "formula": "H8N4Zr", "spin": "singlet", "starts_relaxed": {"by the learned potential": 32, "by DFT, until clearly higher": 3}, "in_PBE0-D3(BJ)": {"bonds_to_the_centre": [{"ligand": "NH2", "count": 4, "distances_Å": {"Zr–N": 2.047}, "bond_order": 1.02, "relaxed_force_constant_N_per_m": 282, "ligand's_intrinsic_charge_e": -0.38}], "angles_degrees": {"N–Zr–N": [109, 110]}, "centre's_charge_e": {"intrinsic": 1.52, "Bader": 2.49}, "dipole_moment_D": 0.01, "highest_filled_level_eV": -6.79, "orbital_gap_eV": 6.34, "zero_point_energy_kJ_per_mol": 255.5, "entropy_at_298_K_J_per_mol_K": 406, "strongest_harmonic_infrared_bands_[cm⁻¹,km/mol]": [[428, 237], [447, 129], [459, 112], [624, 688], [1534, 160]], "atoms_Å": "Zr 0.000 0.000 0.000; N 1.079 1.002 -1.421; H 1.355 0.604 -2.309; H 1.494 1.920 -1.344; N 0.682 -1.927 0.106; H 1.658 -2.187 0.053; H 0.131 -2.773 0.128; N 0.223 0.917 1.817; H -0.277 1.749 2.098; H 0.763 0.590 2.604; N -1.985 0.006 -0.500; H -2.735 -0.161 0.156; H -2.393 0.255 -1.390"}}], "notes_on_the_results": {"remarks": ["The dimer is bridged by 3 NH2."]}, "run_times": ["search over shapes, conformers and spins, with the learned potential OrbMol-v2, 2 runs (13 to 26 atoms): 62 to 649 s each on 4 vCPUs (AMD EPYC).", "PBE0-D3(BJ) relaxations and vibrations, in the DFT code (26 atoms): 1,529 s on 16 vCPUs (AMD EPYC).", "single points in four functionals, with PBE0's charges and bond orders, in the DFT code (26 atoms): 222 s on 16 vCPUs (AMD EPYC).", "PBE0-D3(BJ) relaxations and vibrations, in the DFT code (13 atoms): 358 s on 4 vCPUs (AMD EPYC).", "single points in four functionals, with PBE0's charges and bond orders, in the DFT code (13 atoms): 164 s on 4 vCPUs (AMD EPYC).", "PBE0 single points without and with spin–orbit coupling, in the DFT code (26 atoms): 35 s on 8 vCPUs (AMD EPYC).", "CCSD(T) in a triple-zeta basis, and MP2 in a quadruple-zeta one, in the DFT code (26 atoms): 54 s on one H200.", "PBE0 single points without and with spin–orbit coupling, in the DFT code (13 atoms): 11 s on 4 vCPUs (AMD EPYC).", "CCSD(T) in a triple-zeta basis, and MP2 in a quadruple-zeta one, in the DFT code (13 atoms): 81 s on 16 vCPUs (AMD EPYC)."]}